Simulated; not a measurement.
{"formula": "Ti2FeGe2", "space_group": "C2/m", "property": "orbital make-up of the electronic states", "method": {"name": "r²SCAN, with Löwdin's projections of the states", "program": "our DFT code", "known_error": "In our tests on 61 crystals, our DFT code and VASP agreed within 0.05 eV on a centre and 1 point on a share nine times in ten, but another choice of orbitals often changes a share by 10 to 60% of itself, and typically moves a centre by 0.1 eV, or by 0.3 for an early metal's d and 0.7 for a metal's p."}, "notes": ["Our DFT code projects the states on free atoms' orbitals, made orthogonal by Löwdin's method, and our own script averages over energy, so counts and shares are approximate.", "A shell's centre is the mean energy of the middle 80% of its filled states, over all its element's atoms, and its marks are the means around their 10% and 90% points. Its count includes its share of the bonds, so a formally empty shell has one too.", "Energies are from the Fermi level, and states are counted down to −12 eV, or −17 for Ti 3d, Ge 4s and Ge 4p. A shell may have gaps between its marks, so its centre is a mean and needn't be a level. Weight in a distant band can pull a mark far out, and the centre too.", "Densities of states are of both spins, and are converged to about 5%, except beside narrow peaks and in dips. Those at the Fermi level are averaged over about 0.1 eV, so beside a steep edge they take in its tail.", "The rest of the states lies in shells that aren't named, such as most elements' outer s, or in no orbital, as between the atoms. Most metals' empty p shells aren't projected on, so their neighbours' counts and shares take in part of that weight.", "The remaining notes are on the crystal's structure and ground state.", "r²SCAN puts the magnetic metals Cr, Fe and Co too low in energy beside many of their compounds, so one that has been made can seem unstable, most of all where that element is among its competing phases.", "r²SCAN can give a metal moments that are too large, or that the real one lacks, and can choose the wrong order."], "caution": "The crystal's structure or ground state is in some doubt; see the notes after the results.", "values": {"filled_shells": {"Ti 3d": {"electrons_per_atom": 3.0, "centre_eV": -1.79, "lower_mark_eV": -5.2, "upper_mark_eV": -0.4}, "Fe 3d": {"electrons_per_atom": 6.9, "centre_eV": -2.39, "lower_mark_eV": -4.3, "upper_mark_eV": -0.7}, "Ge 4s": {"electrons_per_atom": 1.4, "centre_eV": -9.54, "lower_mark_eV": -11.5, "upper_mark_eV": -5.5}, "Ge 4p": {"electrons_per_atom": 3.2, "centre_eV": -3.68, "lower_mark_eV": -6.7, "upper_mark_eV": -1.6}}, "states_at_the_fermi_level_per_eV_per_atom": 0.49, "mean_states_per_eV_per_atom_in_ranges_from_the_fermi_level": {"−1.5 to 0 eV": 0.76, "−0.3 to 0 eV": 0.49, "0 to 0.3 eV": 0.52, "0 to 1.5 eV": 0.82}, "shares_at_the_fermi_level_percent": {"Ti 3d": 61, "Fe 3d": 27, "Ge 4p": 7, "the rest": 4}, "states_at_the_fermi_level_per_eV_per_atom_of_its_element": {"Ti 3d": 0.75, "Fe 3d": 0.65, "Ge 4s": 0.006, "Ge 4p": 0.086}}, "structure": {"cell": {"a": 9.608, "b": 3.854, "c": 9.207, "beta": 117.35}, "sites": [["Ti", "4i", 0.0154, 0, 0.3353], ["Ti", "4i", 0.1779, 0, 0.0965], ["Fe", "4i", 0.2885, 0, 0.6339], ["Ge", "4i", 0.355, 0, 0.4121], ["Ge", "4i", 0.469, 0, 0.1199]], "relaxed_in": "r²SCAN", "starting_structure": "a calculated one from the Alexandria database"}, "ground_state": {"method": "r²SCAN", "program": "our DFT code", "energy_above_hull_meV_per_atom": 102, "magnetic_order": "antiferromagnetic"}, "notes_on_the_results": {"notes": ["Within 1.5 eV of the Fermi level the density of states, per eV and atom and averaged over about 0.1 eV, is highest (1.40) at the upper end of that range. Within 1.5 eV of the Fermi level it is lowest (0.47) at −0.15 eV.", "The remaining notes are on the crystal's structure and ground state.", "In its magnetic order, a distortion strains the crystal by up to 0.3% and shifts atoms by up to 0.01 Å, which is averaged out in the structure that is given."]}, "run_times": {"this_property": ["Our DFT code, r²SCAN single point with density of states (20 atoms, 200 k-points, 1,120-point k-mesh for the density of states, spin-polarised): 3.2 min on 16 vCPUs (Intel Xeon)."]}}